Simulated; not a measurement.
{"step": "Ti(CH3)2Cp2* → Ti(cyclo[CCHCHCHCH])(CH3)2(Cp)* + H*", "covered_by": "CH3*, 14 in the cell, or 7.7 a nm²", "abbreviations": {"Cp": "cyclopentadienyl, C5H5"}, "face": "C54-TiSi₂(111)", "about": "Part of a network of reactions for the thermal atomic layer deposition of TiSi2 on itself. The slab was cut from the crystal at rev-vdW-DF2's lattice (a = 4.805, b = 8.267, c = 8.541 Å), and is 6.9 Å thick, with its lowest 42% of atoms held and Si outermost. In rev-vdW-DF2 it had the lowest surface energy of 26 endings of 9 low-index faces that aren't polar, each in its smallest cell, at chemical potentials midway between those of the film's equilibria with its two neighbouring solids. In rev-vdW-DF2's tests of this slab with Cl, CO and an adatom, a finer k-mesh than the energies' moved an energy of adsorption by up to 0.01 eV (1.1%), a wider cell (where the site was the same) by 0.006 eV (0.5%), and more held layers by 0.04 eV (3.5%), where the percentages are of those energies' mean size. The film is taken to be this form of the crystal, though it may grow in another, or be amorphous.", "method": "Plane-wave PAW DFT in our DFT code. rev-vdW-DF2 made the structures and vibrations, from starts that learned potentials proposed, and r²SCAN+rVV10, optB88-vdW and RPBE are single points on those structures. optB88-vdW is close kin to rev-vdW-DF2, so their agreement shows little. RPBE has no dispersion, so it binds large fragments too weakly, to the slab and to each other. A star marks what is adsorbed. Energies are electronic, with no zero-point energy unless they say so. PET-MAD ran with D3 dispersion. The slab is Ti32Si64, with its lowest 40 atoms held, in a cell of 1.82 nm² by 27.5 Å, with a dipole correction. Its k-mesh is 2×2 shifted for structures and 2×2 shifted for energies, which are extrapolated from a Gaussian smearing of 0.2 eV. Each energy had a search for lower electronic states. rev-vdW-DF2's also tested for a magnet, and the other methods have spin only where it found one. In a bond or a structure the slab's atoms are marked (s) and the layer's (l), and z is from the slab's highest atom under the layer alone. Atoms count as bonded within 1.22 times the sum of their covalent radii plus 0.1 Å, and hollows of different stacking aren't told apart. Wavenumbers are with the slab held still, so by the reduced mass the stretch of a bond to one of its atoms is too low, by up to about half where that atom is much the lighter. The layer is held still too, so the stretch of a heavy atom's bond to one of its light atoms can be several times too low. The layer's copies are spectators, and whatever the equation names is added to them. Every structure has that same count, which stay whole on the slab but are arranged anew, and its energy is taken against the layer alone, as its own search arranged it, which needn't be the lowest way. What is added can squeeze the spectators into the rest of a small cell, which can cost more than on a wide face at this coverage. Only a metal atom that is added, bare or in a complex, may bond to spectators, and not if one of its ligands is their like. Any other bond to one counts as another species, and so as another step. Whether such a layer would form, or last at a process's temperature, isn't tested here. Each reactant and product is at its lowest found, in a cell of its own with the whole layer. But Ti(CH3)2Cp2* was sought by landing the free molecule, so a lower form may lie behind a barrier. A path may pass through such a form, and the values still count from the given one.", "the_layer_alone_in_rev-vdW-DF2": {"copies_by_their_bonds": {"C to 1 Si": 12, "C to 1 Si; H to 1 Ti": 2}, "it_rebuilds_the_face": "It moves atoms of the slab by up to about 0.9 Å."}, "search": "The learned potential PET-MAD began 18 scans and 40 guesses with the bonds half made, tried tops in 112 further arrangements of the spectators, and refined the lowest. A further search put DFT's top on the clean face among the spectators. DFT tried only the lowest few paths, and a lower one may exist. Moves between sites, of the spectators too, are taken to be faster than the step.", "known_errors": ["Against 15 barriers of small molecules on Ru, Rh, Ir and NiAl, derived from measurements (three are those of functionals that match molecular beams, one of them RPBE), the mean absolute error was 0.41 eV (46% of the mean size) in rev-vdW-DF2, 0.50 (55%) in r²SCAN+rVV10, 0.35 (39%) in optB88-vdW and 0.16 (18%) in RPBE. On average rev-vdW-DF2 put the 7 from the gas 0.56 eV (77%) too low, the 5 splittings on the surface 0.29 eV (31%) too low and the 3 recombinations 0.28 eV (22%) too high. In rev-vdW-DF2, 29 differences between them of over 0.2 eV (0.87 on average) were 58% off, and 86% had the right sign. So rev-vdW-DF2 missed our pass mark (0.2 eV and 25%, with differences under 50% off and 85% right in sign). RPBE met it. Trends between faces are barely tested. No measured case had a halogen, a precursor or a large ligand, or was on Mo or a silicide.", "In all 26 whole reactions that were checked against tabulated enthalpies (of metal halides, carbonyls and RuO₄), all four methods put the way from the gaseous precursor to the film too far uphill, by a mean 1.6 to 1.9 eV a molecule (47% to 57% of the mean size). Their spread doesn't show this error, and how it's shared among the steps is unknown.", "That check is of clean faces. Among spectators only two values were checked, water's binding among O on Ru and CO's barrier to burning among O on Rh (with 0.44 of a layer, against the measured 0.5), and the mean absolute error was 0.18 eV (20% of the mean size) in rev-vdW-DF2, 0.33 (37%) in r²SCAN+rVV10, 0.18 (21%) in optB88-vdW and 0.27 (30%) in RPBE. These are too few for a pass.", "A lower arrangement may exist. A fragment that is no step's reactant has seldom had such a start.", "Of 161 random states and tops on covered faces, a search twice as long from another seed found one lower by over 0.1 eV for 29 (18%), by 1.12 eV at most, and only a higher one for 25. It found one for 1 of the 2 that had none.", "In 14 random cases with no spin in the narrower cells, VASP's r²SCAN+rVV10 gave the saddles' heights over their two ends within 0.008 eV of this program's on average (1.0% of their mean size), and 0.04 eV at worst."], "outcome": "The top is a saddle that was converged on DFT's forces, with a negative curvature along its mode. DFT relaxations from its two sides gave the structures before and after it. Those could stop at 0.05 eV/Å, so either may be a shelf and no true minimum.", "top_above_the_reactants_eV": {"covered": {"rev-vdW-DF2": 2.7, "r²SCAN+rVV10": 2.69, "optB88-vdW": 2.85, "RPBE": 3.72, "range": "1.03 eV, 34% of their mean size (0.16 eV without RPBE)"}, "clean": {"rev-vdW-DF2": 0.97, "r²SCAN+rVV10": 1.1, "optB88-vdW": 1.14, "RPBE": 1.58}}, "top_above_the_free_molecule_eV": {"covered": {"rev-vdW-DF2": 2.13, "r²SCAN+rVV10": 2.06, "optB88-vdW": 2.05, "RPBE": 4.2, "range": "2.15 eV, 82% of their mean size (0.08 eV without RPBE)", "signs": "agree"}, "clean": {"rev-vdW-DF2": 0.3, "r²SCAN+rVV10": 0.39, "optB88-vdW": 0.33, "RPBE": 1.95}}, "rise_of_the_top_from_the_clean_face_eV": {"rev-vdW-DF2": 1.83, "r²SCAN+rVV10": 1.67, "optB88-vdW": 1.72, "RPBE": 2.25, "range": "0.58 eV, 31% of their mean size (0.16 eV without RPBE)", "signs": "agree"}, "rates": {"about": "By transition-state theory, at kT/h over the highest in free energy of the top and the two sides, with no tunnelling, diffusion or count of equivalent paths. Where two fragments meet, a constant is per site, and is to be multiplied by both coverages. The adsorbate's atoms vibrate harmonically on a rigid slab, with imaginary modes and those under 50 cm⁻¹ raised to that, which understates the entropy of what is loosely bound. They leave out the layer's own vibrations and the entropy of its arrangements. The products apart have no energy here, so no rise to them is counted.", "°C": [200, 300, 400], "forward": {"rev-vdW-DF2_zero_point_change_to_the_top_eV": -0.18, "rev-vdW-DF2_prefactor_over_the_top_at_300_°C_per_s": "1.2e+12", "log10_rate_constant_per_s": {"rev-vdW-DF2": [-14.9, -10.1, -6.8], "r²SCAN+rVV10": [-14.8, -10.0, -6.7], "optB88-vdW": [-16.5, -11.5, -7.9], "RPBE": [-25.7, -19.1, -14.4], "range": [10.9, 9.1, 7.7], "range_without_RPBE": [1.7, 1.5, 1.2]}}, "from_the_gas": {"about": "Of an ideal gas that is trapped at every collision, and then either leaves or takes this step, on 15 sites a nm². It assumes a free way to where the path begins, which may be a ready hole in the layer, so the real chance may be orders of magnitude lower.", "collisions_per_site_and_s_at_10_Pa": [5600.0, 5100.0, 4700.0], "log10_chance_per_collision_if_the_way_in_is_free": {"rev-vdW-DF2": [-26.8, -22.9, -20.1], "r²SCAN+rVV10": [-26.1, -22.3, -19.6], "optB88-vdW": [-26.0, -22.2, -19.6], "RPBE": [-48.9, -41.1, -35.7], "range": [22.9, 18.9, 16.1], "range_without_RPBE": [0.8, 0.7, 0.5]}}}, "in_rev-vdW-DF2": {"apart": {"Ti(CH3)2Cp2*": "it lies clear of the slab"}, "along_the_path": {"before": {"eV_against_the_top_on_the_structures_mesh": -2.58, "parting_C18–H19_Å": 1.09, "bonded": "it lies clear of the slab"}, "top": {"eV_against_the_top_on_the_structures_mesh": 0.0, "parting_C18–H19_Å": 1.62, "bonded": "C to 1 Si; H to 1 Si"}, "after": {"eV_against_the_top_on_the_structures_mesh": -1.52, "parting_C18–H19_Å": 2.75, "bonded": "C to 1 Si; H to 1 Si and 1 Ti"}}, "at_the_top": {"bonds_to_the_slab_Å": {"C18–Si(s)": [2.13], "H19–Si(s)": [1.64]}, "own_bonds_Å": {"Ti1–C2": 2.18, "Ti1–C6": 2.13, "Ti1–C10": 2.47, "Ti1–C12": 2.37, "C10–C12": 1.42, "Ti1–C14": 2.35, "C12–C14": 1.42, "Ti1–C16": 2.43, "C14–C16": 1.42, "Ti1–C18": 2.63, "C10–C18": 1.43, "C16–C18": 1.43, "Ti1–C20": 2.38, "Ti1–C22": 2.38, "C20–C22": 1.42, "Ti1–C24": 2.41, "C22–C24": 1.42, "Ti1–C26": 2.42, "C24–C26": 1.41, "Ti1–C28": 2.41, "C20–C28": 1.42, "C26–C28": 1.42}, "bader_charge_e": -0.62, "bader_charges_e": {"Ti1": 1.71, "C2": -0.36, "C6": -0.38, "C10": -0.11, "C12": -0.12, "C14": -0.15, "C16": -0.16, "C18": -0.45, "C20": -0.14, "C22": -0.15, "C24": -0.11, "C26": -0.11, "C28": -0.12}, "work_function_eV": {"the_layer_alone": 3.83, "with_it": 3.69}, "wavenumbers_cm-1": "1421i 39 48 59 70 77 88 117 149 163 199 206 227 236 240 249 263 276 292 296 333 405 456 500 529 553 571 586 597 599 666 687 700 794 796 799 808 810 815 831 833 836 850 884 892 903 1001 1012 1015 1029 1056 1059 1061 1109 1115 1124 1135 1184 1252 1294 1333 1371 1373 1377 1384 1392 1403 1405 1409 1434 1438 1547 2918 2921 3000 3001 3004 3026 3123 3133 3138 3139 3144 3150 3153 3157 3165", "to_the_nearest_spectators_Å": ["H19–H(l) 1.93", "H8–H(l) 2.04", "H7–H(l) 2.10"], "structure_Å": "Ti1 0.00 0.00 4.28; C2 0.83 -1.44 5.69; H3 1.66 -0.95 6.23; H4 0.11 -1.82 6.43; H5 1.23 -2.30 5.14; C6 1.90 0.32 3.36; H7 2.29 -0.71 3.32; H8 1.87 0.71 2.33; H9 2.59 0.95 3.94; C10 -0.19 -1.97 2.79; H11 0.62 -2.69 2.75; C12 -1.21 -1.97 3.78; H13 -1.32 -2.70 4.58; C14 -2.05 -0.86 3.53; H15 -2.94 -0.59 4.09; C16 -1.54 -0.17 2.40; H17 -1.98 0.71 1.94; C18 -0.45 -0.91 1.86; H19 0.60 -0.20 0.85; C20 -1.18 2.05 4.59; H21 -1.88 2.39 3.83; C22 -1.49 1.21 5.69; H23 -2.46 0.80 5.94; C24 -0.30 1.03 6.44; H25 -0.20 0.43 7.35; C26 0.74 1.74 5.80; H27 1.78 1.75 6.10; C28 0.20 2.37 4.65; H29 0.75 2.97 3.93; Si(s) -0.28 -1.04 -0.26; H(l) 2.27 -1.16 0.84; H(l) 1.60 2.51 1.43; H(l) 3.92 -0.34 2.05"}}, "notes": ["In RPBE the reactant lies above the free molecule at this structure, so barriers and rates from that state mean little there."], "notes_on_the_results": {"doubts": ["Ti(CH3)2Cp2*, with the layer, moves an atom of the slab by about 0.88 Å, so it doesn't simply lie on the face as that was cut.", "The top, with the layer, moves an atom of the slab by about 1.32 Å, so it doesn't simply lie on the face as that was cut."]}, "run_times": ["a search for a fragment's layers with the learned potential PET-MAD (224 atoms): 9,991 s on 16 vCPUs (Intel Xeon).", "anneals by molecular dynamics, and relaxations with a learned potential, and not DFT (152 atoms): 114 s on one shared H100.", "relaxations with a learned potential, and not DFT (152 atoms): 2 s on one shared H100.", "rev-vdW-DF2 relaxation of a slab in our DFT code, 5 runs (152 atoms): 168 to 277 s each on 16 vCPUs (AMD EPYC, Intel Xeon).", "rev-vdW-DF2 single point on a slab in our DFT code, with a search for lower electronic states, 4 runs (152 to 181 atoms): 94 to 287 s each on 16 vCPUs (AMD EPYC, Intel Xeon).", "a search for a fragment's poses with the learned potential PET-MAD (125 atoms): 930 s on 16 vCPUs (AMD EPYC).", "a search for a step's saddles with the learned potential PET-MAD, 3 runs (125 to 181 atoms): 1,558 to 3,539 s each on 16 vCPUs (AMD EPYC, Intel Xeon).", "a search for a fragment's poses among spectators with the learned potential PET-MAD (181 atoms): 2,405 s on 16 vCPUs (Intel Xeon).", "rev-vdW-DF2 search for a saddle and its ends in our DFT code, with the learned potential PET-MAD choosing the steps, 3 runs (181 atoms): 1,623 to 5,559 s each on 16 vCPUs (Intel Xeon).", "r²SCAN+rVV10 single point on a slab in our DFT code, with a search for lower electronic states, 2 runs (152 to 181 atoms): 127 to 217 s each on 16 vCPUs (AMD EPYC, Intel Xeon).", "optB88-vdW single point on a slab in our DFT code, with a search for lower electronic states, 2 runs (152 to 181 atoms): 56 to 63 s each on 16 vCPUs (AMD EPYC).", "RPBE single point on a slab in our DFT code, with a search for lower electronic states, 2 runs (152 to 181 atoms): 47 to 66 s each on 16 vCPUs (Intel Xeon).", "rev-vdW-DF2 force constants of an adsorbate by finite differences in our DFT code, 5 runs (181 atoms): 786 to 2,186 s each on 16 vCPUs (AMD EPYC, Intel Xeon)."]}